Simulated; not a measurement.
{"film": "amorphous AlN", "guest": "Ba", "charge": "+2", "method": "Plane-wave PAW DFT in our DFT code, at Γ, in fixed periodic cells with one added atom of the guest. Many starts were proposed by a learned potential, and r²SCAN found every structure here, with a cutoff of 330 eV, coarse grids and a held total spin. Energies are single points at those structures, with a free spin and the program's search for lower electronic states, in r²SCAN, r²SCAN+rVV10 and PBEsol at 570 eV, and in HSE06 and DD-PBE0 at 510 eV. (The cutoffs are smooth, and the program's warnings quote their upper ends, 10% higher.) Another method may prefer another site, spin or path than r²SCAN's. DD-PBE0 is PBE0 with 1/ε∞ of exact exchange, here 0.23. A full shell with a wide gap was tested for a magnetic state only in r²SCAN. There is no spin–orbit coupling, and no thermal or zero-point term. A cell's highest filled and lowest empty Kohn–Sham levels are given where they lie at the guest, shifted for its images, which can put them outside the gap.", "cells": "The film is modelled by 6 periodic cells, with no surface, which were chosen from 12 for a low energy and a wide gap. First the learned potential PET-MAD-S 1.6 quenched them from the melt at a median rate of about 100 K/ps, with springs to keep hot anions from pairing. r²SCAN, in an earlier build of our DFT code, then aged each by keeping whichever of over 100 local disturbances lowered it, and r²SCAN+rVV10 relaxed it to zero stress. This record uses 3 of them.", "check_against_measurements": "This film and charge haven't been checked. In the method's main check, which it missed, singly charged ions' barriers in SiO₂ and As₂Se₃ were about a quarter too low. Six looser comparisons were from 56% too low to 31% too high, and four disputed or doubtful measurements were missed by factors of 2 to 9.", "known_errors": "Cells' barriers scatter by a median 21% of their mean. A missed chain leaves a barrier too high, and a missed site too low. Searched twice as hard from another seed, 11 barriers under 2.8 eV moved by a mean of 7% (37% at worst). Higher ones are usually too high: 11 moved by a mean of 12% (39% at worst), mostly downwards. The RPA, at r²SCAN's structures, differed from 113 full shells' barriers by a mean of 4%, and VASP's r²SCAN from 14 barriers by 1%. In cells four times as large, 9 barriers at charge +1 moved by a mean of 1.4%, and 3 other saddles weren't found again. Real films have rarer and deeper traps, and other defects, than a few small cells do.", "film_alone": {"atoms_in_a_cell": {"Al": 54, "N": 54}, "density_g_per_cm3": 3.11, "r²SCAN_permittivity_at_Γ_as_a_median_of_three_cells": {"static": 9.71, "optical": 4.26}, "gap_at_Γ_eV": {"r²SCAN": 2.81, "r²SCAN+rVV10": 2.77, "PBEsol": 2.27, "HSE06": 3.54, "DD-PBE0": 4.12}}, "definitions": "A cell's barrier is the highest top on the lowest chain of hops found that takes the guest from its lowest site to a site at least 10 Å away, and counts from the lowest site. The search, in r²SCAN, pulled the guest from the low sites in many directions, ran elastic bands between some of them, converged the saddles that mattered, and relaxed to both sides of each. The other methods were run only at the first site and r²SCAN's one or two highest tops, so they can miss their own highest. It's that atom's own barrier, with no field and no other defect. The charge is the whole cell's, and the barrier has no correction for its images. The film's strain energy is that of its atoms as they stand, with the guest taken away, over the untouched film. Its lasting change compares the last site with the first, each emptied and relaxed. Two of the film's atoms count as bonded up to 0.33 Å over their covalent radii's sum, unless both are Si, Ge, B or P and they share two or more N, O or C neighbours. A bond is listed as broken or made only if their distance also changes by over 0.5 Å, and a metal's contacts with metals, Si or Ge aren't listed.", "this_charge's_mean_energy_over_the_stablest_at_mid-gap_eV": {"r²SCAN": 0.0, "HSE06": 0.0}, "mean_barrier_eV": {"r²SCAN": 4.83, "r²SCAN+rVV10": 4.85, "PBEsol": 4.42, "HSE06": 4.69, "DD-PBE0": 4.7}, "methods_spread_percent_of_r²SCAN's": 9, "methods_agree_on_the_cells'_order": false, "rates": {"about": "log₁₀ of the rate a second of such a move, from each method's mean barrier, with an assumed prefactor of 10¹³ a second, no field, and the film and the charge unchanged. An error of 0.2 eV is 1.5 powers of ten at 400 °C.", "100 °C": {"r²SCAN": -52.2, "r²SCAN+rVV10": -52.5, "PBEsol": -46.7, "HSE06": -50.3, "DD-PBE0": -50.5, "r²SCAN's_slowest_and_fastest_cells": [-59.2, -47.3]}, "400 °C": {"r²SCAN": -23.2, "r²SCAN+rVV10": -23.3, "PBEsol": -20.1, "HSE06": -22.1, "DD-PBE0": -22.2, "r²SCAN's_slowest_and_fastest_cells": [-27.0, -20.4]}}, "by_cell": {"cell 1": {"search": "7 paths that a learned potential proposed, 296 pulls and 10 bands met 93 sites and 35 converged saddles, in 9,032 force calls, of which the last 4,813 gained little or nothing.", "barrier_eV": {"r²SCAN": 4.69, "r²SCAN+rVV10": 4.67, "PBEsol": 4.09, "HSE06": 4.55, "DD-PBE0": 4.55}, "r²SCAN": {"lowest_site": {"film's_bonds_changed": {"broken": {"Al–N": 5}, "made": {"Al–N": 7}}, "neighbours_Å": "N 2.44, N 2.50, N 2.92, Al 2.98, N 3.04, Al 3.06, N 3.11, Al 3.13, N 3.20", "guest's_Bader_charge_e": 1.39, "cell's_moment_μB": 0, "film's_strain_energy_eV": 4.01, "atoms_within_3.6_Å_of_the_guest_xyz": "N 1.93 -1.22 0.86; N -1.67 -0.60 1.76; N -1.65 2.19 -1.00; Al 0.04 2.88 -0.78; N -2.69 -0.83 -1.15; Al -2.45 -1.72 0.54; Al -2.17 0.73 -2.04; N -0.68 -0.03 -3.03; Al 0.68 -1.32 -2.76; N 0.75 2.99 0.86; Al 1.74 -0.83 2.58; N 1.18 2.37 -2.08; N -1.25 -3.19 0.37; Al 2.46 2.15 1.20; N 1.16 -2.84 -1.72; Al 2.27 -2.72 -0.17; Al 2.67 1.30 -1.96"}, "highest_top": {"distance_from_the_lowest_site_Å": 9.5, "film's_bonds_changed_since_then": {"broken": {"Al–N": 9}, "made": {"Al–N": 8}}, "neighbours_Å": "N 2.46, N 2.47, N 2.49, N 2.62, N 2.64, Al 2.66, Al 2.70, Al 2.73, N 2.90", "guest's_Bader_charge_e": 1.24, "cell's_moment_μB": 0, "highest_filled_level": {"over_the_film's_valence_edge_eV": -0.38, "share_on_the_guest": 0.07}, "film's_strain_energy_eV": 5.8, "atoms_within_3.6_Å_of_the_guest_xyz": "N -1.23 -1.90 0.96; N 1.23 0.94 -1.92; N 1.56 1.59 1.12; N 0.01 -1.72 -1.99; N -1.43 2.18 0.44; Al -1.73 -1.82 -0.86; Al 2.48 0.92 -0.53; Al -0.14 2.01 1.84; N 2.70 -0.90 -0.56; Al -1.58 -0.66 2.46; Al -2.94 1.00 0.08; N -0.13 0.51 3.06; Al 1.68 -2.30 -1.31; Al 0.55 -0.25 -3.14; N -2.94 -0.47 -1.29; Al 1.91 0.71 2.77; Al -0.01 -3.34 1.18"}, "hops": [{"top_eV": 2.72, "neighbours_at_the_top_Å": "N 2.34, N 2.69, N 2.74, N 2.74, N 2.75, Al 2.79, N 2.85, Al 2.85, Al 3.02, Al 3.20", "next_site_eV": 1.51, "neighbours_there_Å": "N 2.44, N 2.48, N 2.59, Al 2.77, N 2.83, N 2.88, Al 3.08, N 3.13", "guest_moves_Å": 1.7, "film's_largest_move_Å": 1.8, "lesser_sites_passed": 1}, {"top_eV": 4.04, "neighbours_at_the_top_Å": "N 2.42, N 2.58, N 2.64, Al 2.65, Al 2.67, N 2.67, N 2.77, Al 2.82, Al 2.94, N 2.94", "next_site_eV": 0.62, "neighbours_there_Å": "N 2.49, N 2.54, N 2.66, Al 2.88, N 2.98, N 3.15, N 3.15, N 3.37", "guest_moves_Å": 3.1, "film's_largest_move_Å": 2.5, "lesser_sites_passed": 2}, {"top_eV": 4.34, "neighbours_at_the_top_Å": "N 2.42, N 2.50, N 2.65, N 2.74, Al 2.81, Al 2.83, Al 2.83, N 2.87, Al 2.98, N 3.04, N 3.06, N 3.27", "next_site_eV": 2.52, "neighbours_there_Å": "N 2.38, N 2.58, Al 2.63, N 2.63, N 2.67, Al 2.77, Al 2.78, N 2.86, N 2.99, N 3.01, N 3.06, N 3.07", "guest_moves_Å": 5.8, "film's_largest_move_Å": 2.6, "lesser_sites_passed": 7}, {"top_eV": 4.65, "neighbours_at_the_top_Å": "N 2.35, N 2.45, N 2.68, N 2.71, N 2.73, Al 2.77, Al 2.78, Al 2.83, N 2.85, N 3.06, N 3.14", "next_site_eV": 1.48, "neighbours_there_Å": "N 2.52, N 2.54, N 2.60, N 2.69, Al 2.75, N 2.75, N 2.75, Al 2.92, N 3.01", "guest_moves_Å": 5.2, "film's_largest_move_Å": 1.7, "lesser_sites_passed": 5}, {"top_eV": 4.12, "neighbours_at_the_top_Å": "N 2.40, N 2.46, N 2.62, Al 2.68, Al 2.70, N 2.71, N 2.92", "next_site_eV": 1.92, "neighbours_there_Å": "N 2.40, N 2.43, N 2.65, N 2.81, Al 2.88, Al 2.92, N 2.98", "guest_moves_Å": 4.1, "film's_largest_move_Å": 1.5, "lesser_sites_passed": 7}, {"top_eV": 4.69, "neighbours_at_the_top_Å": "N 2.46, N 2.47, N 2.49, N 2.62, N 2.64, Al 2.66, Al 2.70, Al 2.73, N 2.90", "next_site_eV": 4.1, "neighbours_there_Å": "N 2.34, N 2.54, N 2.60, N 2.68, Al 2.69, N 2.71, Al 2.76, Al 2.86, Al 2.90, N 3.03, N 3.06", "guest_moves_Å": 6.1, "film's_largest_move_Å": 1.6, "lesser_sites_passed": 6}], "film's_bonds_changed_at_the_end": {"broken": {"Al–N": 8}, "made": {"Al–N": 6}}, "lasting_change_in_the_film_eV": -0.95}}, "cell 2": {"search": "7 paths that a learned potential proposed, 303 pulls and 15 bands met 87 sites and 35 converged saddles, in 10,501 force calls, of which the last 4,704 gained little or nothing.", "barrier_eV": {"r²SCAN": 4.46, "r²SCAN+rVV10": 4.54, "PBEsol": 4.22, "HSE06": 4.27, "DD-PBE0": 4.3}, "r²SCAN": {"lowest_site": {"film's_bonds_changed": {"broken": {"Al–N": 9}, "made": {"Al–N": 9}}, "neighbours_Å": "N 2.64, N 2.74, N 2.81, N 2.83, N 3.04, N 3.05, Al 3.05, N 3.18, N 3.19, N 3.23", "guest's_Bader_charge_e": 1.41, "cell's_moment_μB": 0, "highest_filled_level": {"over_the_film's_valence_edge_eV": -0.9, "share_on_the_guest": 0.01}, "film's_strain_energy_eV": 2.67, "atoms_within_3.6_Å_of_the_guest_xyz": "N 0.75 -2.45 0.66; N -0.47 1.92 1.91; N -0.76 0.62 -2.63; N 2.81 -0.28 0.12; N -2.81 0.85 0.79; N 1.47 -1.47 -2.23; Al 0.18 2.20 -2.10; Al -1.66 2.55 0.67; Al 0.61 -1.75 2.51; Al -1.74 0.74 2.52; Al -0.92 -2.93 -0.79; Al 2.63 -0.13 -1.77; N -2.33 -2.15 0.19; N -1.14 -1.05 2.79; N 1.97 1.72 -1.90; Al 2.67 0.72 1.68; Al -0.03 -1.13 -3.15; N -0.87 3.18 -0.99; Al -3.38 -0.65 -0.24; Al 2.74 -2.07 0.53; N 1.91 -0.37 2.97"}, "highest_top": {"distance_from_the_lowest_site_Å": 5.9, "film's_bonds_changed_since_then": {"broken": {"Al–N": 13}, "made": {"Al–N": 15}}, "neighbours_Å": "N 2.37, N 2.52, N 2.65, Al 2.72, N 2.74, N 2.86, N 3.01, Al 3.34", "guest's_Bader_charge_e": 1.29, "cell's_moment_μB": 0, "film's_strain_energy_eV": 5.35, "atoms_within_3.6_Å_of_the_guest_xyz": "N -2.01 0.31 -1.23; N 2.46 -0.50 -0.14; N 0.71 0.49 2.51; Al 2.28 0.85 1.22; N -1.93 -0.14 1.94; Al -2.80 -0.50 0.18; N 1.57 2.37 0.31; Al 2.14 -0.20 -2.00; N 0.52 -0.96 -2.80; Al -1.26 -0.29 -2.76; Al -1.00 1.39 2.58; Al -0.48 -1.03 2.90; Al 0.89 -3.16 0.63; Al 0.93 2.81 -1.55; N -0.26 -3.37 -0.76; N 0.29 -2.61 2.31; N 2.31 1.61 -2.10"}, "hops": [{"top_eV": 3.88, "neighbours_at_the_top_Å": "N 2.39, N 2.46, N 2.52, Al 2.75, N 2.79, N 2.98, N 3.31, N 3.35, Al 3.38", "next_site_eV": 2.75, "neighbours_there_Å": "N 2.43, N 2.50, N 2.53, N 2.62, Al 2.70, N 2.86, N 2.91", "guest_moves_Å": 2.9, "film's_largest_move_Å": 2.9, "lesser_sites_passed": 3}, {"top_eV": 3.99, "neighbours_at_the_top_Å": "N 2.35, N 2.50, N 2.56, N 2.63, Al 2.70, N 2.86, N 2.99, Al 3.09, N 3.12, N 3.21", "next_site_eV": 2.23, "neighbours_there_Å": "N 2.42, N 2.57, N 2.77, N 2.80, N 2.83, Al 2.91, Al 3.03, N 3.06, N 3.10", "guest_moves_Å": 2.8, "film's_largest_move_Å": 1.7, "lesser_sites_passed": 2}, {"top_eV": 4.46, "neighbours_at_the_top_Å": "N 2.37, N 2.52, N 2.65, Al 2.72, N 2.74, N 2.86, N 3.01, Al 3.34", "next_site_eV": 2.94, "neighbours_there_Å": "N 2.41, N 2.56, N 2.67, N 2.72, Al 2.77, N 2.82", "guest_moves_Å": 2.8, "film's_largest_move_Å": 2.2, "lesser_sites_passed": 6}, {"top_eV": 4.06, "neighbours_at_the_top_Å": "N 2.56, N 2.57, N 2.69, N 2.69, Al 2.73, Al 2.82, N 2.91, N 2.95, N 3.03, Al 3.04, N 3.25", "next_site_eV": 2.27, "neighbours_there_Å": "N 2.38, N 2.57, N 2.73, Al 2.80, Al 2.85, N 2.86, N 2.90, Al 2.91, N 2.94, Al 3.09, N 3.10", "guest_moves_Å": 1.2, "film's_largest_move_Å": 2.6, "lesser_sites_passed": 2}, {"top_eV": 4.26, "neighbours_at_the_top_Å": "N 2.33, N 2.44, N 2.62, Al 2.71, Al 2.72, N 2.76, N 2.93", "next_site_eV": 0.62, "neighbours_there_Å": "N 2.65, N 2.72, N 2.76, Al 2.82, Al 2.83, N 2.90, N 2.95, Al 2.97, Al 2.98, N 3.02, Al 3.06, N 3.06, N 3.14, N 3.20", "guest_moves_Å": 3.9, "film's_largest_move_Å": 1.3, "lesser_sites_passed": 1}, {"top_eV": 4.0, "neighbours_at_the_top_Å": "N 2.42, N 2.58, N 2.62, Al 2.67, Al 2.70, N 2.97, N 3.12, N 3.37", "next_site_eV": 1.91, "neighbours_there_Å": "N 2.48, N 2.55, N 2.75, N 2.86, N 3.04, Al 3.10, N 3.11, N 3.14, N 3.25, N 3.27", "guest_moves_Å": 3.9, "film's_largest_move_Å": 2.3, "lesser_sites_passed": 1}], "film's_bonds_changed_at_the_end": {"broken": {"Al–N": 18}, "made": {"Al–N": 16}}, "lasting_change_in_the_film_eV": 3.46}}, "cell 3": {"search": "5 paths that a learned potential proposed, 222 pulls and 6 bands met 101 sites and 34 converged saddles, in 9,246 force calls, of which the last 4,870 gained little or nothing.", "barrier_eV": {"r²SCAN": 5.34, "r²SCAN+rVV10": 5.36, "PBEsol": 4.95, "HSE06": 5.24, "DD-PBE0": 5.25}, "r²SCAN": {"lowest_site": {"film's_bonds_changed": {"broken": {"Al–N": 7}, "made": {"Al–N": 6}}, "neighbours_Å": "N 2.52, N 2.65, N 2.69, N 2.71, Al 3.01, N 3.10, N 3.21, N 3.28, N 3.32", "guest's_Bader_charge_e": 1.39, "cell's_moment_μB": 0, "highest_filled_level": {"over_the_film's_valence_edge_eV": -1.14, "share_on_the_guest": 0.01}, "film's_strain_energy_eV": 4.01, "atoms_within_3.6_Å_of_the_guest_xyz": "N -0.81 -0.46 -2.34; N -0.46 -1.81 1.88; N -0.37 1.98 1.78; N 2.27 -1.41 0.44; Al -0.60 1.33 -2.59; Al 1.65 1.73 1.83; Al 1.70 -1.33 2.13; N -1.01 2.63 -1.29; Al 0.17 -2.04 -2.36; N 2.75 1.63 0.31; N 0.27 -3.16 -0.83; Al -2.23 -2.24 0.90; N -3.05 0.59 1.18; Al 3.44 -0.16 -0.13; Al -0.70 3.34 0.49; Al -1.95 1.25 2.58; N 2.10 0.33 2.87; N 1.23 2.01 -2.69"}, "highest_top": {"distance_from_the_lowest_site_Å": 6.6, "film's_bonds_changed_since_then": {"broken": {"Al–N": 10}, "made": {"Al–N": 9}}, "neighbours_Å": "N 2.34, N 2.49, N 2.58, Al 2.67, Al 2.70, N 2.78, Al 2.81, N 2.89", "guest's_Bader_charge_e": 1.3, "cell's_moment_μB": 0, "highest_filled_level": {"over_the_film's_valence_edge_eV": -0.67, "share_on_the_guest": 0.04}, "film's_strain_energy_eV": 7.51, "atoms_within_3.6_Å_of_the_guest_xyz": "N 1.34 1.20 1.50; N -1.27 0.69 -2.03; N -2.44 -0.70 0.47; Al -2.01 -0.90 -1.51; Al 2.62 0.63 0.05; N 2.37 -0.88 -1.16; Al -1.79 -0.25 2.16; N -0.55 -2.31 -1.65; Al 0.15 2.31 2.11; Al 1.20 -1.87 -2.25; N -1.47 1.49 2.48; Al 2.56 -1.97 0.37; N 2.28 2.23 -0.85; N 1.15 -3.15 0.89; N -0.96 -1.50 3.09; N 3.26 -0.52 1.42"}, "hops": [{"top_eV": 4.51, "neighbours_at_the_top_Å": "N 2.35, N 2.53, N 2.54, N 2.59, N 2.85, Al 2.87, N 2.91, Al 2.93", "next_site_eV": 3.79, "neighbours_there_Å": "N 2.40, N 2.52, N 2.62, N 2.63, N 2.94, Al 2.95, N 3.11", "guest_moves_Å": 1.8, "film's_largest_move_Å": 3.3, "lesser_sites_passed": 5}, {"top_eV": 4.81, "neighbours_at_the_top_Å": "N 2.37, N 2.53, N 2.58, N 2.59, Al 2.86, Al 2.87, N 3.30, N 3.37", "next_site_eV": 1.43, "neighbours_there_Å": "N 2.45, N 2.60, N 2.62, N 2.82, N 2.96, N 3.00, N 3.12, N 3.20, N 3.35", "guest_moves_Å": 3.6, "film's_largest_move_Å": 1.6, "lesser_sites_passed": 4}, {"top_eV": 4.92, "neighbours_at_the_top_Å": "N 2.48, N 2.50, N 2.55, N 2.61, N 2.77, N 3.06, N 3.19", "next_site_eV": 1.98, "neighbours_there_Å": "N 2.42, N 2.61, N 2.65, N 2.76, Al 2.81, N 2.86, N 3.07, N 3.23", "guest_moves_Å": 2.6, "film's_largest_move_Å": 3.7, "lesser_sites_passed": 3}, {"top_eV": 4.73, "neighbours_at_the_top_Å": "N 2.39, N 2.50, N 2.63, N 2.74, N 2.75, Al 2.77, N 2.77, Al 2.79, Al 2.86, Al 2.91", "next_site_eV": 0.39, "neighbours_there_Å": "N 2.40, N 2.48, N 2.85, N 2.92, Al 2.92, N 2.96, N 3.04, N 3.13, Al 3.14, N 3.17, Al 3.18, N 3.44", "guest_moves_Å": 1.5, "film's_largest_move_Å": 3.0, "lesser_sites_passed": 3}, {"top_eV": 5.34, "neighbours_at_the_top_Å": "N 2.34, N 2.49, N 2.58, Al 2.67, Al 2.70, N 2.78, Al 2.81, N 2.89", "next_site_eV": 0.14, "neighbours_there_Å": "N 2.41, N 2.73, N 2.77, N 2.81, N 2.84, Al 2.92, N 2.98, Al 3.01, Al 3.12, N 3.36", "guest_moves_Å": 5.3, "film's_largest_move_Å": 2.2, "lesser_sites_passed": 6}, {"top_eV": 4.53, "neighbours_at_the_top_Å": "N 2.52, N 2.55, N 2.64, N 2.65, N 2.82, N 3.23, N 3.39", "next_site_eV": 2.43, "neighbours_there_Å": "N 2.51, N 2.56, N 2.66, N 2.71, N 2.87, Al 2.89, N 3.06, N 3.12", "guest_moves_Å": 2.9, "film's_largest_move_Å": 2.0}], "film's_bonds_changed_at_the_end": {"broken": {"Al–N": 11}, "made": {"Al–N": 12}}, "lasting_change_in_the_film_eV": 1.08}}}, "doubts": ["Some of these results are doubtful; see the notes after them."], "notes_on_the_results": {"doubts": ["In cell 2 the guest leaves the film damaged, so a lower way probably exists, which may be a collective one.", "In cell 3 the guest leaves the film damaged, so a lower way probably exists, which may be a collective one."]}, "run_times": ["further relaxations at one charge, in r²SCAN at the searches' cutoff, in our DFT code, 3 runs (109 atoms): 38 to 44 s each on one H100.", "a stretch of the search for hops, in r²SCAN at the searches' cutoff, in our DFT code, 6 runs (109 atoms): 261 to 599 s each on one H100.", "searches for saddles and their ends with a learned potential, and not DFT, 6 runs (109 atoms): 258 to 526 s each on one shared H100.", "saddles from proposed paths, in r²SCAN at the searches' cutoff, in our DFT code, 3 runs (109 atoms): 95 to 114 s each on one H100.", "single points in r²SCAN, with the search for lower states, in our DFT code, 12 runs (108 to 109 atoms): 40 to 280 s each on 8 vCPUs (AMD EPYC 9755).", "single points in r²SCAN, then r²SCAN+rVV10, then PBEsol, with the search for lower states, in our DFT code, 7 runs (109 atoms): 61 to 107 s each on 8 vCPUs (AMD EPYC 9755).", "single points in HSE06, then DD-PBE0, with the search for lower states, in our DFT code, 7 runs (109 atoms): 12 to 24 s each on one H100.", "relaxations of the film with the guest taken out, in r²SCAN at the searches' cutoff, in our DFT code, 3 runs (108 atoms): 207 to 277 s each on 4 vCPUs (AMD EPYC 9755)."]}